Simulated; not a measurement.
{"formula": "Zr3Ti", "space_group": "Cmcm", "property": "Bader charges", "method": {"name": "r²SCAN, with Bader's analysis of the density", "program": "our DFT code", "known_error": "In our tests on over 100 crystals, our DFT code's and VASP's mean charges of an element differed by 0.01 e in the median, and by about 0.3 e at most, in perchlorates, where our DFT code's match a calculation with all the electrons."}, "notes": ["Sites are numbered by element in the order of the structure's list, and are given only where an element's atoms differ by 0.05 e or more.", "A Bader charge is not an oxidation state: in a salt it's usually smaller, and in an alloy it also counts how the atoms share the space.", "Our own script averages the atoms' charges, and gives any maximum of the density on a bond between two like atoms of a non-metal or metalloid to those atoms.", "Electrons between the atoms, as in an electride, count as an atom's unless the density has a maximum there."], "caution": "The crystal's structure or ground state is in some doubt; see the notes after the results.", "structure": {"cell": {"a": 6.372, "b": 10.982, "c": 5.036}, "sites": [["Zr", "4c", 0, 0.0841, 0.25], ["Zr", "8g", 0.2457, 0.3374, 0.25], ["Ti", "4c", 0, 0.5814, 0.25]], "relaxed_in": "r²SCAN", "starting_structure": "a calculated one from the Open Quantum Materials Database"}, "values": {"mean_charges_e": {"Zr": -0.09, "Ti": 0.27}, "charges_of_unlike_sites_e": {"Zr1": -0.36, "Zr2": 0.05}, "mean_basin_volumes_Å3": {"Zr": 23.4, "Ti": 17.9}}, "ground_state": {"method": "r²SCAN", "program": "our DFT code", "energy_above_hull_meV_per_atom": 63, "magnetic_order": "antiferromagnetic", "kind_of_order_is_decided_in_this_method": false}, "notes_on_the_results": {"notes": ["The remaining notes are on the crystal's structure and ground state.", "Another structure of this formula, one built by analogy with a form of HfZr₃, in space group P6_3/mmc, lies 20 meV per atom below the crystal.", "The magnetic order is undecided, since the lowest states are too close to rank with confidence. Only some starts reach its moments, and DFT often gives such a metal moments that the real one lacks, so this one's may not be real."]}, "run_times": {"this_property": ["Our DFT code, r²SCAN single point with Bader charges (16 atoms, 252 k-points, spin-polarised): 2.0 min on 16 vCPUs (Intel Xeon)."]}}